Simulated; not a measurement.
{"formula": "Sc4SnSbTe2", "space_group": "P2/m", "property": "orbital make-up of the electronic states", "method": {"name": "r²SCAN+rVV10, with Löwdin's projections of the states", "program": "our DFT code", "known_error": "In our tests on 61 crystals, our DFT code and VASP agreed within 0.05 eV on a centre and 1 point on a share nine times in ten, but another choice of orbitals often changes a share by 10 to 60% of itself, and typically moves a centre by 0.1 eV, or by 0.3 for an early metal's d and 0.7 for a metal's p."}, "notes": ["Our DFT code projects the states on free atoms' orbitals, made orthogonal by Löwdin's method, and our own script averages over energy, so counts and shares are approximate.", "A shell's centre is the mean energy of the middle 80% of its filled states, over all its element's atoms, and its marks are the means around their 10% and 90% points. Its count includes its share of the bonds, so a formally empty shell has one too.", "Energies are from the Fermi level, and states are counted down to −17 eV. A shell may have gaps between its marks, so its centre is a mean and needn't be a level. Weight in a distant band can pull a mark far out, and the centre too.", "Densities of states are of both spins, and are converged to about 5%, except beside narrow peaks and in dips. Those at the Fermi level are averaged over about 0.1 eV, so beside a steep edge they take in its tail.", "The rest of the states lies in shells that aren't named, such as most elements' outer s, or in no orbital, as between the atoms. Most metals' empty p shells aren't projected on, so their neighbours' counts and shares take in part of that weight.", "The d shell of Sc is wide enough to take in part of the neighbours' states, so its weight in the filled states and at the Fermi level can be too high.", "These states are calculated without spin–orbit coupling, which would split Sb 5p, Sn 5p and Te 5p."], "values": {"filled_shells": {"Sc 3d": {"electrons_per_atom": 1.8, "centre_eV": -2.6, "lower_mark_eV": -6.6, "upper_mark_eV": -0.6}, "Sn 5s": {"electrons_per_atom": 1.5, "centre_eV": -7.7, "lower_mark_eV": -8.1, "upper_mark_eV": -5.8}, "Sn 5p": {"electrons_per_atom": 3.4, "centre_eV": -2.08, "lower_mark_eV": -4.5, "upper_mark_eV": -1.1}, "Sb 5s": {"electrons_per_atom": 1.6, "centre_eV": -10.01, "lower_mark_eV": -10.3, "upper_mark_eV": -8.5}, "Sb 5p": {"electrons_per_atom": 4.0, "centre_eV": -3.04, "lower_mark_eV": -4.9, "upper_mark_eV": -1.8}, "Te 5s": {"electrons_per_atom": 1.7, "centre_eV": -12.56, "lower_mark_eV": -13.0, "upper_mark_eV": -11.6}, "Te 5p": {"electrons_per_atom": 4.7, "centre_eV": -4.21, "lower_mark_eV": -5.5, "upper_mark_eV": -2.7}}, "states_at_the_fermi_level_per_eV_per_atom": 0.3, "mean_states_per_eV_per_atom_in_ranges_from_the_fermi_level": {"−1.5 to 0 eV": 0.31, "−0.3 to 0 eV": 0.25, "0 to 0.3 eV": 0.44, "0 to 1.5 eV": 1.18}, "shares_at_the_fermi_level_percent": {"Sc 3d": 83, "Te 5p": 4, "Sn 5p": 4, "Sb 5p": 2, "the rest": 7}, "states_at_the_fermi_level_per_eV_per_atom_of_its_element": {"Sc 3d": 0.49, "Sn 5s": 0.002, "Sn 5p": 0.084, "Sb 5s": 0.002, "Sb 5p": 0.056, "Te 5s": 0.002, "Te 5p": 0.049}}, "structure": {"cell": {"a": 7.183, "b": 4.14, "c": 7.214, "beta": 109.28}, "sites": [["Sc", "2m", 0.2514, 0, 0.7631], ["Sc", "2n", 0.2433, 0.5, 0.2371], ["Sn", "1a", 0, 0, 0], ["Sb", "1e", 0.5, 0.5, 0], ["Te", "1f", 0, 0.5, 0.5], ["Te", "1g", 0.5, 0, 0.5]], "relaxed_in": "r²SCAN+rVV10", "starting_structure": "a calculated one from the Alexandria database"}, "ground_state": {"method": "r²SCAN+rVV10", "program": "our DFT code", "energy_above_hull_meV_per_atom": 24, "magnetic_order": "none"}, "notes_on_the_results": {"notes": ["Within 1.5 eV of the Fermi level the density of states, per eV and atom and averaged over about 0.1 eV, is highest (2.82) at the upper end of that range. Within 1.5 eV of the Fermi level it is lowest (0.14) at −0.60 eV."]}, "run_times": {"this_property": ["Our DFT code, r²SCAN+rVV10 single point with density of states (8 atoms, 270 k-points, 1,600-point k-mesh for the density of states): 37 s on 16 vCPUs (AMD EPYC)."]}}